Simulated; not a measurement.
{"material": "amorphous Zn₀.₉Y₀.₁O₀.₆₄N₀.₂₇ on GaN", "family": "amorphous insulators on GaN and silicon carbide", "design": {"channel": "GaN", "host": "Zn", "guest": "Y", "share": 0.1, "nitrogen": 0.3}, "what": "one periodic stack of amorphous Zn₀.₉Y₀.₁O₀.₆₄N₀.₂₇ and GaN(0001), with two interfaces", "formula": "Ga120Y8Zn71H18N144O56", "method": "Quenched from the melt with the learned potential PET-MAD, and partly relaxed in r²SCAN with the channel's inner planes held. The barriers use this stack's line-up, HSE06 edges for the channel, and dielectric-dependent PBE0 edges for the vibrating glass. The channel is two mirrored halves, whose backs are capped with hydrogen and face each other across a gap.", "check_against_measurements": {"summary": "Barriers for holes were compared with 18 photoemission values from three groups, mostly of simple oxides on GaN. A change of insulator within one group's values was 0.63 eV off, against 1.03 eV for predicting no change, but among the metal oxides alone it was hardly better than predicting no change. Barriers for electrons failed the same check (1.6 eV off, no better than no change), and oxynitrides, the interface's own dipole and the other properties are unchecked.", "properties": {"barrier for holes": {"bar": "missed, with an error in a change of 0.63 eV, where 0.5 was allowed and predicting no change gives 1.03", "least_change_taken_as_resolved": "0.65 eV"}}, "failed": {"barrier for electrons": "an error in a change of 1.63 eV, against a bar of 0.50 and 1.60 for predicting no change"}}, "known_limit": "Against 12 measured cases on GaN and SiC, ten of this method's conduction edges were within about 0.8 eV, as often high as low. MgO's was about 3 eV too low, and that of an oxide of Al and Ti 1.5 eV too high. So a change in the barrier for electrons between insulators was no better than predicting none.", "caveats": ["By our own rule, a cell is partly crystallised if its cations' strongest Bragg peak is over half a perfect crystal's. Glassy ones have 0.15 to 0.4 of it, and some lie between.", "The hybrid's gaps of these glasses can miss those of real films by about 2 eV either way. Silica's is 9.9 eV against a measured 8.9 (Afanas'ev and Stesmans, 2000), and MgO's barriers on GaN are 2.3 eV for holes and 0.1 for electrons, against a measured 1.2 and 2.8 (Supardan and colleagues, 2019)."], "against_photoemission": "This very pair wasn't compared. In the check's ZnO on GaN, the barrier for holes is 0.71 eV below one group's measured value. Nitrogen moves the valence edge, and this design may miss by another amount.", "quench_ps": 14.1, "partly_crystallised": false, "strongest_bragg_peak_of_the_cations": 0.229, "barriers_ev": {"electrons": -0.912, "holes": 0.006}, "r2scan_gap_at_one_k_point_ev": 0.753, "largest_force_left_ev_angstrom": 0.121, "structure_from_learned_potential": {"lattice_angstrom": [[9.567, 5.524, 0.0], [-9.567, 5.524, 0.0], [0.0, 0.0, 52.173]], "sites_fractional": [["Ga", 0.9967, 0.5034, 0.5399], ["Ga", 0.1691, 0.8355, 0.5364], ["Ga", 0.0004, 0.0008, 0.5374], ["Ga", 0.1668, 0.3353, 0.5387], ["Ga", 0.3345, 0.6671, 0.537], ["Ga", 0.3328, 0.1672, 0.5384], ["Ga", 0.4992, 0.4997, 0.5405], ["Ga", 0.6687, 0.8386, 0.538], ["Ga", 0.4997, 0.0025, 0.5349], ["Ga", 0.6669, 0.339, 0.5361], ["Ga", 0.8322, 0.6713, 0.5377], ["Ga", 0.836, 0.1727, 0.5356], ["N", 0.1663, 0.6665, 0.5258], ["N", 0.3326, 0.0032, 0.5247], ["N", 0.1672, 0.1677, 0.5259], ["N", 0.3351, 0.501, 0.5258], ["N", 0.5008, 0.8345, 0.5252], ["N", 0.4969, 0.334, 0.5257], ["N", 0.6645, 0.669, 0.5263], ["N", 0.8348, 0.0027, 0.5253], ["N", 0.6673, 0.1711, 0.5246], ["N", 0.8344, 0.5056, 0.5255], ["N", 0.001, 0.835, 0.5254], ["N", 0.0023, 0.3407, 0.5253], ["Ga", 0.1662, 0.6657, 0.4882], ["Ga", 0.3328, 0.0009, 0.4875], ["Ga", 0.167, 0.1672, 0.4884], ["Ga", 0.3339, 0.4996, 0.4885], ["Ga", 0.5002, 0.8327, 0.4877], ["Ga", 0.499, 0.3337, 0.4883], ["Ga", 0.6657, 0.6662, 0.4886], ["Ga", 0.8335, 0.9998, 0.4879], ["Ga", 0.6671, 0.1677, 0.4874], ["Ga", 0.8345, 0.5012, 0.4881], ["Ga", 0.9998, 0.8334, 0.488], ["Ga", 0.0014, 0.3354, 0.4882], ["N", 0.0, 0.5, 0.4757], ["N", 0.1667, 0.8333, 0.4757], ["N", 0.0, 0.0, 0.4757], ["N", 0.1667, 0.3333, 0.4757], ["N", 0.3333, 0.6667, 0.4757], ["N", 0.3333, 0.1667, 0.4757], ["N", 0.5, 0.5, 0.4757], ["N", 0.6667, 0.8333, 0.4757], ["N", 0.5, 0.0, 0.4757], ["N", 0.6667, 0.3333, 0.4757], ["N", 0.8333, 0.6667, 0.4757], ["N", 0.8333, 0.1667, 0.4757], ["Ga", 0.0, 0.5, 0.4382], ["Ga", 0.1667, 0.8333, 0.4382], ["Ga", 0.0, 0.0, 0.4382], ["Ga", 0.1667, 0.3333, 0.4382], ["Ga", 0.3333, 0.6667, 0.4382], ["Ga", 0.3333, 0.1667, 0.4382], ["Ga", 0.5, 0.5, 0.4382], ["Ga", 0.6667, 0.8333, 0.4382], ["Ga", 0.5, 0.0, 0.4382], ["Ga", 0.6667, 0.3333, 0.4382], ["Ga", 0.8333, 0.6667, 0.4382], ["Ga", 0.8333, 0.1667, 0.4382], ["N", 0.1667, 0.6667, 0.4259], ["N", 0.3333, 1.0, 0.4259], ["N", 0.1667, 0.1667, 0.4259], ["N", 0.3333, 0.5, 0.4259], ["N", 0.5, 0.8333, 0.4259], ["N", 0.5, 0.3333, 0.4259], ["N", 0.6667, 0.6667, 0.4259], ["N", 0.8333, 1.0, 0.4259], ["N", 0.6667, 0.1667, 0.4259], ["N", 0.8333, 0.5, 0.4259], ["N", 0.0, 0.8333, 0.4259], ["N", 1.0, 0.3333, 0.4259], ["Ga", 0.1667, 0.6667, 0.3884], ["Ga", 0.3333, 1.0, 0.3884], ["Ga", 0.1667, 0.1667, 0.3884], ["Ga", 0.3333, 0.5, 0.3884], ["Ga", 0.5, 0.8333, 0.3884], ["Ga", 0.5, 0.3333, 0.3884], ["Ga", 0.6667, 0.6667, 0.3884], ["Ga", 0.8333, 1.0, 0.3884], ["Ga", 0.6667, 0.1667, 0.3884], ["Ga", 0.8333, 0.5, 0.3884], ["Ga", 0.0, 0.8333, 0.3884], ["Ga", 1.0, 0.3333, 0.3884], ["N", 0.0, 0.5, 0.3762], ["N", 0.1667, 0.8333, 0.3762], ["N", 0.0, 0.0, 0.3762], ["N", 0.1667, 0.3333, 0.3762], ["N", 0.3333, 0.6667, 0.3762], ["N", 0.3333, 0.1667, 0.3762], ["N", 0.5, 0.5, 0.3762], ["N", 0.6667, 0.8333, 0.3762], ["N", 0.5, 0.0, 0.3762], ["N", 0.6667, 0.3333, 0.3762], ["N", 0.8333, 0.6667, 0.3762], ["N", 0.8333, 0.1667, 0.3762], ["Ga", 0.0, 0.5, 0.3387], ["Ga", 0.1667, 0.8333, 0.3387], ["Ga", 0.0, 0.0, 0.3387], ["Ga", 0.1667, 0.3333, 0.3387], ["Ga", 0.3333, 0.6667, 0.3387], ["Ga", 0.3333, 0.1667, 0.3387], ["Ga", 0.5, 0.5, 0.3387], ["Ga", 0.6667, 0.8333, 0.3387], ["Ga", 0.5, 0.0, 0.3387], ["Ga", 0.6667, 0.3333, 0.3387], ["Ga", 0.8333, 0.6667, 0.3387], ["Ga", 0.8333, 0.1667, 0.3387], ["N", 0.1667, 0.6667, 0.3264], ["N", 0.3333, 1.0, 0.3264], ["N", 0.1667, 0.1667, 0.3264], ["N", 0.3333, 0.5, 0.3264], ["N", 0.5, 0.8333, 0.3264], ["N", 0.5, 0.3333, 0.3264], ["N", 0.6667, 0.6667, 0.3264], ["N", 0.8333, 1.0, 0.3264], ["N", 0.6667, 0.1667, 0.3264], ["N", 0.8333, 0.5, 0.3264], ["N", 0.0, 0.8333, 0.3264], ["N", 1.0, 0.3333, 0.3264], ["H", 0.3333, 1.0, 0.3068], ["H", 0.1667, 0.1667, 0.3068], ["H", 0.3333, 0.5, 0.3068], ["H", 0.5, 0.8333, 0.3068], ["H", 0.6667, 0.6667, 0.3068], ["H", 0.6667, 0.1667, 0.3068], ["H", 0.8333, 0.5, 0.3068], ["H", 0.0, 0.8333, 0.3068], ["H", 1.0, 0.3333, 0.3068], ["Ga", 0.9953, 0.5032, 0.9974], ["Ga", 0.1666, 0.8342, 0.9985], ["Ga", 0.0017, 0.0051, 0.9981], ["Ga", 0.1661, 0.3373, 0.9984], ["Ga", 0.3293, 0.6651, 0.999], ["Ga", 0.3329, 0.1703, 0.0019], ["Ga", 0.4984, 0.5027, 0.0001], ["Ga", 0.6616, 0.8345, 0.9979], ["Ga", 0.4975, 0.998, 0.0014], ["Ga", 0.6643, 0.3346, 0.0011], ["Ga", 0.8299, 0.6688, 0.0002], ["Ga", 0.8339, 0.1685, 0.0066], ["N", 0.1634, 0.6661, 0.0115], ["N", 0.3324, 0.0013, 0.0126], ["N", 0.1649, 0.1699, 0.0124], ["N", 0.3318, 0.5015, 0.0122], ["N", 0.4961, 0.8314, 0.0123], ["N", 0.4997, 0.3369, 0.013], ["N", 0.6648, 0.6704, 0.012], ["N", 0.8317, 0.9996, 0.0121], ["N", 0.6649, 0.1667, 0.0128], ["N", 0.8307, 0.5022, 0.0122], ["N", 0.9991, 0.8358, 0.0116], ["N", 0.9988, 0.3381, 0.0123], ["Ga", 0.1665, 0.6668, 0.049], ["Ga", 0.3323, 0.9994, 0.0499], ["Ga", 0.1657, 0.167, 0.0496], ["Ga", 0.3332, 0.5003, 0.0494], ["Ga", 0.4995, 0.8321, 0.0496], ["Ga", 0.4999, 0.3343, 0.0501], ["Ga", 0.6666, 0.6671, 0.0495], ["Ga", 0.8333, 0.9976, 0.0501], ["Ga", 0.6651, 0.1666, 0.0508], ["Ga", 0.8341, 0.501, 0.0495], ["Ga", 0.0004, 0.8338, 0.0491], ["Ga", 0.0024, 0.3364, 0.0501], ["N", 0.0, 0.5, 0.062], ["N", 0.1667, 0.8333, 0.062], ["N", 0.0, 0.0, 0.062], ["N", 0.1667, 0.3333, 0.062], ["N", 0.3333, 0.6667, 0.062], ["N", 0.3333, 0.1667, 0.062], ["N", 0.5, 0.5, 0.062], ["N", 0.6667, 0.8333, 0.062], ["N", 0.5, 0.0, 0.062], ["N", 0.6667, 0.3333, 0.062], ["N", 0.8333, 0.6667, 0.062], ["N", 0.8333, 0.1667, 0.062], ["Ga", 0.0, 0.5, 0.0996], ["Ga", 0.1667, 0.8333, 0.0996], ["Ga", 0.0, 0.0, 0.0996], ["Ga", 0.1667, 0.3333, 0.0996], ["Ga", 0.3333, 0.6667, 0.0996], ["Ga", 0.3333, 0.1667, 0.0996], ["Ga", 0.5, 0.5, 0.0996], ["Ga", 0.6667, 0.8333, 0.0996], ["Ga", 0.5, 0.0, 0.0996], ["Ga", 0.6667, 0.3333, 0.0996], ["Ga", 0.8333, 0.6667, 0.0996], ["Ga", 0.8333, 0.1667, 0.0996], ["N", 0.1667, 0.6667, 0.1118], ["N", 0.3333, 1.0, 0.1118], ["N", 0.1667, 0.1667, 0.1118], ["N", 0.3333, 0.5, 0.1118], ["N", 0.5, 0.8333, 0.1118], ["N", 0.5, 0.3333, 0.1118], ["N", 0.6667, 0.6667, 0.1118], ["N", 0.8333, 1.0, 0.1118], ["N", 0.6667, 0.1667, 0.1118], ["N", 0.8333, 0.5, 0.1118], ["N", 0.0, 0.8333, 0.1118], ["N", 1.0, 0.3333, 0.1118], ["Ga", 0.1667, 0.6667, 0.1493], ["Ga", 0.3333, 1.0, 0.1493], ["Ga", 0.1667, 0.1667, 0.1493], ["Ga", 0.3333, 0.5, 0.1493], ["Ga", 0.5, 0.8333, 0.1493], ["Ga", 0.5, 0.3333, 0.1493], ["Ga", 0.6667, 0.6667, 0.1493], ["Ga", 0.8333, 1.0, 0.1493], ["Ga", 0.6667, 0.1667, 0.1493], ["Ga", 0.8333, 0.5, 0.1493], ["Ga", 0.0, 0.8333, 0.1493], ["Ga", 1.0, 0.3333, 0.1493], ["N", 0.0, 0.5, 0.1616], ["N", 0.1667, 0.8333, 0.1616], ["N", 0.0, 0.0, 0.1616], ["N", 0.1667, 0.3333, 0.1616], ["N", 0.3333, 0.6667, 0.1616], ["N", 0.3333, 0.1667, 0.1616], ["N", 0.5, 0.5, 0.1616], ["N", 0.6667, 0.8333, 0.1616], ["N", 0.5, 0.0, 0.1616], ["N", 0.6667, 0.3333, 0.1616], ["N", 0.8333, 0.6667, 0.1616], ["N", 0.8333, 0.1667, 0.1616], ["Ga", 0.0, 0.5, 0.1991], ["Ga", 0.1667, 0.8333, 0.1991], ["Ga", 0.0, 0.0, 0.1991], ["Ga", 0.1667, 0.3333, 0.1991], ["Ga", 0.3333, 0.6667, 0.1991], ["Ga", 0.3333, 0.1667, 0.1991], ["Ga", 0.5, 0.5, 0.1991], ["Ga", 0.6667, 0.8333, 0.1991], ["Ga", 0.5, 0.0, 0.1991], ["Ga", 0.6667, 0.3333, 0.1991], ["Ga", 0.8333, 0.6667, 0.1991], ["Ga", 0.8333, 0.1667, 0.1991], ["N", 0.1667, 0.6667, 0.2114], ["N", 0.3333, 1.0, 0.2114], ["N", 0.1667, 0.1667, 0.2114], ["N", 0.3333, 0.5, 0.2114], ["N", 0.5, 0.8333, 0.2114], ["N", 0.5, 0.3333, 0.2114], ["N", 0.6667, 0.6667, 0.2114], ["N", 0.8333, 1.0, 0.2114], ["N", 0.6667, 0.1667, 0.2114], ["N", 0.8333, 0.5, 0.2114], ["N", 0.0, 0.8333, 0.2114], ["N", 1.0, 0.3333, 0.2114], ["H", 0.3333, 1.0, 0.2309], ["H", 0.1667, 0.1667, 0.2309], ["H", 0.3333, 0.5, 0.2309], ["H", 0.5, 0.8333, 0.2309], ["H", 0.6667, 0.6667, 0.2309], ["H", 0.6667, 0.1667, 0.2309], ["H", 0.8333, 0.5, 0.2309], ["H", 0.0, 0.8333, 0.2309], ["H", 1.0, 0.3333, 0.2309], ["Y", 0.9537, 0.6989, 0.6495], ["O", 0.396, 0.2861, 0.6788], ["Zn", 0.8198, 0.1916, 0.7327], ["N", 0.9948, 0.8644, 0.8541], ["N", 0.8227, 0.166, 0.9386], ["Y", 0.1556, 0.6665, 0.9388], ["Zn", 0.9639, 0.2838, 0.6829], ["N", 0.6673, 0.1752, 0.6111], ["N", 0.0003, 0.0111, 0.9612], ["Zn", 0.3003, 0.8418, 0.6526], ["Zn", 0.3679, 0.9007, 0.8245], ["Zn", 0.6219, 0.7804, 0.7919], ["Zn", 0.5698, 0.5008, 0.8978], ["O", 0.6704, 0.8552, 0.5743], ["Y", 0.2898, 0.6643, 0.8753], ["O", 0.4192, 0.1296, 0.7633], ["N", 0.9419, 0.6874, 0.6985], ["N", 0.5197, 0.7879, 0.8588], ["Zn", 0.1191, 0.2923, 0.7623], ["N", 0.8751, 0.6744, 0.806], ["Zn", 0.2144, 0.9528, 0.7831], ["Zn", 0.0703, 0.84, 0.7209], ["N", 0.2099, 0.0377, 0.7134], ["N", 0.6347, 0.3472, 0.8125], ["O", 0.7632, 0.5795, 0.6247], ["O", 0.3357, 0.6683, 0.5738], ["Y", 0.0733, 0.3653, 0.8346], ["O", 0.804, 0.0036, 0.8794], ["Zn", 0.8164, 0.497, 0.949], ["Y", 0.8361, 0.8427, 0.6024], ["Zn", 0.4943, 0.8353, 0.9477], ["Zn", 0.9446, 0.6901, 0.7723], ["O", 0.0653, 0.5308, 0.8576], ["Zn", 0.8679, 0.5023, 0.7176], ["Zn", 0.1125, 0.1056, 0.6968], ["O", 0.0343, 0.838, 0.6149], ["Zn", 0.3384, 0.3577, 0.6525], ["O", 0.2465, 0.8095, 0.8528], ["O", 0.5467, 0.0382, 0.8169], ["Zn", 0.2025, 0.1711, 0.8172], ["Zn", 0.5622, 0.1818, 0.7371], ["Zn", 0.782, 0.6962, 0.6935], ["Zn", 0.0724, 0.1929, 0.6391], ["O", 0.667, 0.3489, 0.5718], ["N", 0.4806, 0.3522, 0.8735], ["Zn", 0.5618, 0.3418, 0.844], ["O", 0.441, 0.6868, 0.718], ["N", 0.1594, 0.3417, 0.9626], ["Zn", 0.3006, 0.1668, 0.7413], ["O", 0.9996, 0.9971, 0.5735], ["Zn", 0.1712, 0.1801, 0.9518], ["Zn", 0.431, 0.6136, 0.6861], ["Zn", 0.6726, 0.5127, 0.5903], ["O", 0.5026, 0.1423, 0.9187], ["Zn", 0.4821, 0.1655, 0.8004], ["N", 0.98, 0.4962, 0.9612], ["O", 0.9029, 0.3483, 0.7085], ["Zn", 0.969, 0.4209, 0.7707], ["O", 0.2975, 0.4982, 0.8505], ["Zn", 0.5301, 0.0967, 0.6366], ["O", 0.3397, 0.312, 0.9225], ["O", 0.5024, 0.5057, 0.9641], ["O", 0.0221, 0.662, 0.9061], ["Zn", 0.3756, 0.9595, 0.9023], ["O", 0.8991, 0.0657, 0.6183], ["O", 0.936, 0.5441, 0.7524], ["Zn", 0.4911, 0.6412, 0.8369], ["Y", 0.6849, 0.9973, 0.8398], ["Zn", 0.1523, 0.5134, 0.6484], ["N", 0.6276, 0.0588, 0.7228], ["Zn", 0.8474, 0.9787, 0.665], ["Zn", 0.34, 0.8368, 0.5871], ["O", 0.3851, 0.8069, 0.9141], ["O", 0.8557, 0.2046, 0.8272], ["O", 0.8289, 0.8052, 0.6574], ["O", 0.6537, 0.3207, 0.9658], ["Zn", 0.3279, 0.3363, 0.5898], ["Zn", 0.5385, 0.874, 0.7357], ["N", 0.501, 0.4965, 0.5772], ["O", 0.341, 0.1786, 0.9661], ["Zn", 0.9751, 0.0198, 0.8655], ["Zn", 0.3364, 0.0131, 0.9542], ["Zn", 0.6276, 0.8036, 0.8883], ["N", 0.9907, 0.5103, 0.5778], ["O", 0.9902, 0.336, 0.6446], ["Zn", 0.3497, 0.528, 0.7388], ["O", 0.2487, 0.25, 0.6236], ["N", 0.2802, 0.0574, 0.8158], ["Zn", 0.0027, 0.8444, 0.9549], ["N", 0.5309, 0.5865, 0.8047], ["Zn", 0.3671, 0.1987, 0.8986], ["Zn", 0.162, 0.9931, 0.5897], ["Zn", 0.6797, 0.5392, 0.8044], ["Zn", 0.2077, 0.9765, 0.8506], ["O", 0.5784, 0.6594, 0.9132], ["O", 0.6887, 0.006, 0.6591], ["N", 0.6594, 0.8438, 0.9617], ["O", 0.1376, 0.6743, 0.6488], ["O", 0.6754, 0.4531, 0.9216], ["N", 0.1713, 0.843, 0.9617], ["Zn", 0.6541, 0.162, 0.9485], ["Zn", 0.3503, 0.4708, 0.7924], ["N", 0.4291, 0.0172, 0.6667], ["Zn", 0.1513, 0.4919, 0.5826], ["Y", 0.0506, 0.6669, 0.8271], ["O", 0.825, 0.6707, 0.9634], ["Zn", 0.5026, 0.3407, 0.9481], ["O", 0.1751, 0.306, 0.8012], ["Zn", 0.8127, 0.1783, 0.6327], ["O", 0.6058, 0.732, 0.6207], ["Zn", 0.6681, 0.3003, 0.903], ["Zn", 0.5686, 0.8651, 0.6348], ["Zn", 0.8792, 0.8333, 0.8213], ["O", 0.4141, 0.8735, 0.6212], ["Zn", 0.3093, 0.3428, 0.8634], ["Zn", 0.9979, 0.1696, 0.5859], ["O", 0.5943, 0.5842, 0.6819], ["Zn", 0.824, 0.3386, 0.5889], ["O", 0.9935, 0.4693, 0.8072], ["Zn", 0.792, 0.3273, 0.8163], ["N", 0.0111, 0.1449, 0.6753], ["Zn", 0.0041, 0.6847, 0.5881], ["O", 0.2368, 0.5217, 0.768], ["O", 0.324, 0.524, 0.6576], ["O", 0.8348, 0.6857, 0.5734], ["Zn", 0.3093, 0.7107, 0.7775], ["O", 0.8355, 0.1771, 0.5709], ["Zn", 0.8314, 0.0081, 0.9518], ["Zn", 0.6666, 0.025, 0.5866], ["Zn", 0.9876, 0.3306, 0.9512], ["O", 0.1797, 0.8406, 0.5723], ["Zn", 0.8583, 0.0954, 0.7906], ["Zn", 0.5048, 0.6657, 0.5872], ["Zn", 0.9901, 0.4777, 0.8923], ["O", 0.0787, 0.8653, 0.7575], ["O", 0.2248, 0.7821, 0.7983], ["O", 0.5001, 0.8005, 0.7687], ["Zn", 0.5506, 0.4011, 0.6985], ["O", 0.1228, 0.1991, 0.8527], ["O", 0.3292, 0.6638, 0.9629], ["O", 0.178, 0.5156, 0.9095], ["O", 0.4984, 0.0012, 0.9654], ["Zn", 0.0135, 0.7785, 0.8831], ["Y", 0.3257, 0.4903, 0.9375], ["Zn", 0.5818, 0.0344, 0.6878], ["N", 0.9243, 0.2272, 0.7637], ["Zn", 0.5165, 0.1761, 0.5861], ["Zn", 0.3415, 0.0912, 0.6863], ["O", 0.6492, 0.368, 0.7226], ["O", 0.4947, 0.0026, 0.5703], ["O", 0.3348, 0.157, 0.5757], ["O", 0.8196, 0.3037, 0.8866], ["Zn", 0.6467, 0.6278, 0.6454], ["N", 0.782, 0.9267, 0.8091], ["Zn", 0.6628, 0.6814, 0.9492], ["N", 0.1639, 0.3322, 0.575], ["O", 0.2873, 0.3334, 0.7446], ["O", 0.252, 0.0108, 0.8875], ["Zn", 0.8237, 0.1457, 0.9029]]}, "structure_after_r2scan": {"lattice_angstrom": [[9.567, 5.524, 0.0], [-9.567, 5.524, 0.0], [0.0, 0.0, 52.173]], "sites_fractional": [["Ga", 0.9976, 0.5011, 0.5402], ["Ga", 0.1708, 0.8338, 0.5369], ["Ga", 0.002, 0.9989, 0.5376], ["Ga", 0.1682, 0.3332, 0.539], ["Ga", 0.3357, 0.6655, 0.5376], ["Ga", 0.3345, 0.1654, 0.5387], ["Ga", 0.5006, 0.498, 0.5407], ["Ga", 0.6699, 0.8369, 0.5383], ["Ga", 0.5007, 0.0005, 0.5354], ["Ga", 0.6678, 0.3367, 0.5366], ["Ga", 0.8337, 0.6698, 0.5378], ["Ga", 0.8369, 0.1705, 0.536], ["N", 0.1676, 0.6649, 0.5261], ["N", 0.334, 0.0014, 0.5249], ["N", 0.1689, 0.1661, 0.526], ["N", 0.3361, 0.4996, 0.526], ["N", 0.5018, 0.8329, 0.5254], ["N", 0.4984, 0.3323, 0.5258], ["N", 0.6659, 0.6678, 0.5263], ["N", 0.8362, 0.0011, 0.5254], ["N", 0.6682, 0.1691, 0.5249], ["N", 0.8351, 0.5036, 0.5256], ["N", 0.003, 0.8334, 0.5255], ["N", 0.0032, 0.3385, 0.5255], ["Ga", 0.1663, 0.6656, 0.4884], ["Ga", 0.333, 0.0007, 0.4877], ["Ga", 0.1673, 0.1671, 0.4884], ["Ga", 0.334, 0.4996, 0.4887], ["Ga", 0.5002, 0.8325, 0.4879], ["Ga", 0.4992, 0.3335, 0.4884], ["Ga", 0.6658, 0.6662, 0.4887], ["Ga", 0.8336, 0.9997, 0.488], ["Ga", 0.6671, 0.1674, 0.4876], ["Ga", 0.8345, 0.5009, 0.4882], ["Ga", 0.0002, 0.8333, 0.488], ["Ga", 0.0014, 0.3352, 0.4883], ["N", 0.0, 0.5, 0.4757], ["N", 0.1667, 0.8333, 0.4757], ["N", 0.0, 0.0, 0.4757], ["N", 0.1667, 0.3333, 0.4757], ["N", 0.3333, 0.6667, 0.4757], ["N", 0.3333, 0.1667, 0.4757], ["N", 0.5, 0.5, 0.4757], ["N", 0.6667, 0.8333, 0.4757], ["N", 0.5, 0.0, 0.4757], ["N", 0.6667, 0.3333, 0.4757], ["N", 0.8333, 0.6667, 0.4757], ["N", 0.8333, 0.1667, 0.4757], ["Ga", 0.0, 0.5, 0.4382], ["Ga", 0.1667, 0.8333, 0.4382], ["Ga", 0.0, 0.0, 0.4382], ["Ga", 0.1667, 0.3333, 0.4382], ["Ga", 0.3333, 0.6667, 0.4382], ["Ga", 0.3333, 0.1667, 0.4382], ["Ga", 0.5, 0.5, 0.4382], ["Ga", 0.6667, 0.8333, 0.4382], ["Ga", 0.5, 0.0, 0.4382], ["Ga", 0.6667, 0.3333, 0.4382], ["Ga", 0.8333, 0.6667, 0.4382], ["Ga", 0.8333, 0.1667, 0.4382], ["N", 0.1667, 0.6667, 0.4259], ["N", 0.3333, 1.0, 0.4259], ["N", 0.1667, 0.1667, 0.4259], ["N", 0.3333, 0.5, 0.4259], ["N", 0.5, 0.8333, 0.4259], ["N", 0.5, 0.3333, 0.4259], ["N", 0.6667, 0.6667, 0.4259], ["N", 0.8333, 1.0, 0.4259], ["N", 0.6667, 0.1667, 0.4259], ["N", 0.8333, 0.5, 0.4259], ["N", 0.0, 0.8333, 0.4259], ["N", 1.0, 0.3333, 0.4259], ["Ga", 0.1667, 0.6667, 0.3884], ["Ga", 0.3333, 1.0, 0.3884], ["Ga", 0.1667, 0.1667, 0.3884], ["Ga", 0.3333, 0.5, 0.3884], ["Ga", 0.5, 0.8333, 0.3884], ["Ga", 0.5, 0.3333, 0.3884], ["Ga", 0.6667, 0.6667, 0.3884], ["Ga", 0.8333, 1.0, 0.3884], ["Ga", 0.6667, 0.1667, 0.3884], ["Ga", 0.8333, 0.5, 0.3884], ["Ga", 0.0, 0.8333, 0.3884], ["Ga", 1.0, 0.3333, 0.3884], ["N", 0.0, 0.5, 0.3762], ["N", 0.1667, 0.8333, 0.3762], ["N", 0.0, 0.0, 0.3762], ["N", 0.1667, 0.3333, 0.3762], ["N", 0.3333, 0.6667, 0.3762], ["N", 0.3333, 0.1667, 0.3762], ["N", 0.5, 0.5, 0.3762], ["N", 0.6667, 0.8333, 0.3762], ["N", 0.5, 0.0, 0.3762], ["N", 0.6667, 0.3333, 0.3762], ["N", 0.8333, 0.6667, 0.3762], ["N", 0.8333, 0.1667, 0.3762], ["Ga", 0.0, 0.5, 0.3387], ["Ga", 0.1667, 0.8333, 0.3387], ["Ga", 0.0, 0.0, 0.3387], ["Ga", 0.1667, 0.3333, 0.3387], ["Ga", 0.3333, 0.6667, 0.3387], ["Ga", 0.3333, 0.1667, 0.3387], ["Ga", 0.5, 0.5, 0.3387], ["Ga", 0.6667, 0.8333, 0.3387], ["Ga", 0.5, 0.0, 0.3387], ["Ga", 0.6667, 0.3333, 0.3387], ["Ga", 0.8333, 0.6667, 0.3387], ["Ga", 0.8333, 0.1667, 0.3387], ["N", 0.1667, 0.6667, 0.3264], ["N", 0.3333, 1.0, 0.3264], ["N", 0.1667, 0.1667, 0.3264], ["N", 0.3333, 0.5, 0.3264], ["N", 0.5, 0.8333, 0.3264], ["N", 0.5, 0.3333, 0.3264], ["N", 0.6667, 0.6667, 0.3264], ["N", 0.8333, 1.0, 0.3264], ["N", 0.6667, 0.1667, 0.3264], ["N", 0.8333, 0.5, 0.3264], ["N", 0.0, 0.8333, 0.3264], ["N", 1.0, 0.3333, 0.3264], ["H", 0.3333, 1.0, 0.3068], ["H", 0.1667, 0.1667, 0.3068], ["H", 0.3333, 0.5, 0.3068], ["H", 0.5, 0.8333, 0.3068], ["H", 0.6667, 0.6667, 0.3068], ["H", 0.6667, 0.1667, 0.3068], ["H", 0.8333, 0.5, 0.3068], ["H", 0.0, 0.8333, 0.3068], ["H", 1.0, 0.3333, 0.3068], ["Ga", 0.9949, 0.5008, 0.9972], ["Ga", 0.1682, 0.8338, 0.9979], ["Ga", 0.9986, 0.9994, 0.9984], ["Ga", 0.1656, 0.3344, 0.9985], ["Ga", 0.3289, 0.6633, 0.999], ["Ga", 0.3335, 0.1679, 0.0009], ["Ga", 0.4989, 0.501, 0.9999], ["Ga", 0.6602, 0.8311, 0.9976], ["Ga", 0.4981, 0.9964, 0.0008], ["Ga", 0.6643, 0.3315, 0.0009], ["Ga", 0.829, 0.6652, 0.9997], ["Ga", 0.8338, 0.1668, 0.0062], ["N", 0.1636, 0.6652, 0.0114], ["N", 0.3332, 0.0003, 0.0123], ["N", 0.1647, 0.1663, 0.0121], ["N", 0.3319, 0.4995, 0.0121], ["N", 0.4957, 0.8296, 0.0122], ["N", 0.4993, 0.3346, 0.0126], ["N", 0.665, 0.6682, 0.012], ["N", 0.8305, 0.9972, 0.0121], ["N", 0.665, 0.1644, 0.0129], ["N", 0.8303, 0.4997, 0.0121], ["N", 0.9989, 0.8321, 0.0114], ["N", 0.9995, 0.3363, 0.0123], ["Ga", 0.1664, 0.6669, 0.0488], ["Ga", 0.3324, 0.9994, 0.0496], ["Ga", 0.1661, 0.1667, 0.0493], ["Ga", 0.3333, 0.5003, 0.0493], ["Ga", 0.4993, 0.832, 0.0494], ["Ga", 0.4996, 0.334, 0.0498], ["Ga", 0.6666, 0.6669, 0.0493], ["Ga", 0.833, 0.9974, 0.0499], ["Ga", 0.665, 0.1663, 0.0506], ["Ga", 0.8339, 0.5008, 0.0494], ["Ga", 0.0003, 0.8331, 0.049], ["Ga", 0.0023, 0.3362, 0.05], ["N", 0.0, 0.5, 0.062], ["N", 0.1667, 0.8333, 0.062], ["N", 0.0, 0.0, 0.062], ["N", 0.1667, 0.3333, 0.062], ["N", 0.3333, 0.6667, 0.062], ["N", 0.3333, 0.1667, 0.062], ["N", 0.5, 0.5, 0.062], ["N", 0.6667, 0.8333, 0.062], ["N", 0.5, 0.0, 0.062], ["N", 0.6667, 0.3333, 0.062], ["N", 0.8333, 0.6667, 0.062], ["N", 0.8333, 0.1667, 0.062], ["Ga", 0.0, 0.5, 0.0996], ["Ga", 0.1667, 0.8333, 0.0996], ["Ga", 0.0, 0.0, 0.0996], ["Ga", 0.1667, 0.3333, 0.0996], ["Ga", 0.3333, 0.6667, 0.0996], ["Ga", 0.3333, 0.1667, 0.0996], ["Ga", 0.5, 0.5, 0.0996], ["Ga", 0.6667, 0.8333, 0.0996], ["Ga", 0.5, 0.0, 0.0996], ["Ga", 0.6667, 0.3333, 0.0996], ["Ga", 0.8333, 0.6667, 0.0996], ["Ga", 0.8333, 0.1667, 0.0996], ["N", 0.1667, 0.6667, 0.1118], ["N", 0.3333, 1.0, 0.1118], ["N", 0.1667, 0.1667, 0.1118], ["N", 0.3333, 0.5, 0.1118], ["N", 0.5, 0.8333, 0.1118], ["N", 0.5, 0.3333, 0.1118], ["N", 0.6667, 0.6667, 0.1118], ["N", 0.8333, 1.0, 0.1118], ["N", 0.6667, 0.1667, 0.1118], ["N", 0.8333, 0.5, 0.1118], ["N", 0.0, 0.8333, 0.1118], ["N", 1.0, 0.3333, 0.1118], ["Ga", 0.1667, 0.6667, 0.1493], ["Ga", 0.3333, 1.0, 0.1493], ["Ga", 0.1667, 0.1667, 0.1493], ["Ga", 0.3333, 0.5, 0.1493], ["Ga", 0.5, 0.8333, 0.1493], ["Ga", 0.5, 0.3333, 0.1493], ["Ga", 0.6667, 0.6667, 0.1493], ["Ga", 0.8333, 1.0, 0.1493], ["Ga", 0.6667, 0.1667, 0.1493], ["Ga", 0.8333, 0.5, 0.1493], ["Ga", 0.0, 0.8333, 0.1493], ["Ga", 1.0, 0.3333, 0.1493], ["N", 0.0, 0.5, 0.1616], ["N", 0.1667, 0.8333, 0.1616], ["N", 0.0, 0.0, 0.1616], ["N", 0.1667, 0.3333, 0.1616], ["N", 0.3333, 0.6667, 0.1616], ["N", 0.3333, 0.1667, 0.1616], ["N", 0.5, 0.5, 0.1616], ["N", 0.6667, 0.8333, 0.1616], ["N", 0.5, 0.0, 0.1616], ["N", 0.6667, 0.3333, 0.1616], ["N", 0.8333, 0.6667, 0.1616], ["N", 0.8333, 0.1667, 0.1616], ["Ga", 0.0, 0.5, 0.1991], ["Ga", 0.1667, 0.8333, 0.1991], ["Ga", 0.0, 0.0, 0.1991], ["Ga", 0.1667, 0.3333, 0.1991], ["Ga", 0.3333, 0.6667, 0.1991], ["Ga", 0.3333, 0.1667, 0.1991], ["Ga", 0.5, 0.5, 0.1991], ["Ga", 0.6667, 0.8333, 0.1991], ["Ga", 0.5, 0.0, 0.1991], ["Ga", 0.6667, 0.3333, 0.1991], ["Ga", 0.8333, 0.6667, 0.1991], ["Ga", 0.8333, 0.1667, 0.1991], ["N", 0.1667, 0.6667, 0.2114], ["N", 0.3333, 1.0, 0.2114], ["N", 0.1667, 0.1667, 0.2114], ["N", 0.3333, 0.5, 0.2114], ["N", 0.5, 0.8333, 0.2114], ["N", 0.5, 0.3333, 0.2114], ["N", 0.6667, 0.6667, 0.2114], ["N", 0.8333, 1.0, 0.2114], ["N", 0.6667, 0.1667, 0.2114], ["N", 0.8333, 0.5, 0.2114], ["N", 0.0, 0.8333, 0.2114], ["N", 1.0, 0.3333, 0.2114], ["H", 0.3333, 1.0, 0.2309], ["H", 0.1667, 0.1667, 0.2309], ["H", 0.3333, 0.5, 0.2309], ["H", 0.5, 0.8333, 0.2309], ["H", 0.6667, 0.6667, 0.2309], ["H", 0.6667, 0.1667, 0.2309], ["H", 0.8333, 0.5, 0.2309], ["H", 0.0, 0.8333, 0.2309], ["H", 1.0, 0.3333, 0.2309], ["Y", 0.9592, 0.6921, 0.6495], ["O", 0.365, 0.2616, 0.6832], ["Zn", 0.8401, 0.1798, 0.7325], ["N", 0.0065, 0.8536, 0.8533], ["N", 0.822, 0.1612, 0.9374], ["Y", 0.1534, 0.6615, 0.9383], ["Zn", 0.9772, 0.2699, 0.6829], ["N", 0.6707, 0.1695, 0.6123], ["N", 0.9926, 0.9995, 0.9615], ["Zn", 0.3096, 0.836, 0.6544], ["Zn", 0.4146, 0.8566, 0.8329], ["Zn", 0.6342, 0.754, 0.7911], ["Zn", 0.5637, 0.4886, 0.8985], ["O", 0.6728, 0.8515, 0.5746], ["Y", 0.299, 0.6437, 0.8775], ["O", 0.4402, 0.1147, 0.7657], ["N", 0.9486, 0.6757, 0.7], ["N", 0.5269, 0.783, 0.8555], ["Zn", 0.1529, 0.2975, 0.7632], ["N", 0.907, 0.6679, 0.8061], ["Zn", 0.2471, 0.9276, 0.785], ["Zn", 0.0842, 0.823, 0.7232], ["N", 0.2156, 0.0301, 0.7184], ["N", 0.6609, 0.333, 0.8125], ["O", 0.7712, 0.5724, 0.6244], ["O", 0.3383, 0.6655, 0.5744], ["Y", 0.104, 0.3599, 0.8333], ["O", 0.8174, 0.9954, 0.8788], ["Zn", 0.8163, 0.4881, 0.948], ["Y", 0.8391, 0.8382, 0.6022], ["Zn", 0.4918, 0.8301, 0.9473], ["Zn", 0.9627, 0.6561, 0.7724], ["O", 0.085, 0.5164, 0.8579], ["Zn", 0.8687, 0.4833, 0.7172], ["Zn", 0.1371, 0.11, 0.6981], ["O", 0.0373, 0.8341, 0.6154], ["Zn", 0.3359, 0.3394, 0.6538], ["O", 0.2646, 0.8056, 0.8586], ["O", 0.5633, 0.0294, 0.8212], ["Zn", 0.214, 0.1572, 0.8165], ["Zn", 0.5799, 0.1676, 0.739], ["Zn", 0.7818, 0.673, 0.6944], ["Zn", 0.0781, 0.1817, 0.6382], ["O", 0.6686, 0.3425, 0.5723], ["N", 0.5069, 0.3324, 0.8742], ["Zn", 0.5906, 0.3285, 0.8443], ["O", 0.4781, 0.6853, 0.716], ["N", 0.1576, 0.3327, 0.9626], ["Zn", 0.326, 0.1639, 0.7451], ["O", 0.0029, 0.9928, 0.5735], ["Zn", 0.1632, 0.1673, 0.954], ["Zn", 0.4392, 0.5981, 0.6854], ["Zn", 0.6763, 0.5081, 0.5903], ["O", 0.4929, 0.1195, 0.9185], ["Zn", 0.4965, 0.1454, 0.8039], ["N", 0.9805, 0.4914, 0.9612], ["O", 0.9041, 0.3304, 0.7069], ["Zn", 0.9986, 0.4121, 0.7684], ["O", 0.3215, 0.4834, 0.8538], ["Zn", 0.5365, 0.091, 0.6386], ["O", 0.3682, 0.3341, 0.919], ["O", 0.5036, 0.5028, 0.9641], ["O", 0.0155, 0.6448, 0.9054], ["Zn", 0.3637, 0.9369, 0.8989], ["O", 0.9026, 0.0576, 0.6182], ["O", 0.9006, 0.4921, 0.7534], ["Zn", 0.501, 0.6219, 0.8365], ["Y", 0.7195, 0.9978, 0.8381], ["Zn", 0.1563, 0.506, 0.649], ["N", 0.6441, 0.0424, 0.7252], ["Zn", 0.8598, 0.9685, 0.667], ["Zn", 0.3441, 0.8336, 0.5884], ["O", 0.3809, 0.7935, 0.9141], ["O", 0.8892, 0.1978, 0.8246], ["O", 0.8305, 0.7912, 0.6592], ["O", 0.653, 0.313, 0.9659], ["Zn", 0.3316, 0.3325, 0.5901], ["Zn", 0.5559, 0.8586, 0.7379], ["N", 0.5045, 0.4937, 0.5773], ["O", 0.3407, 0.1757, 0.9648], ["Zn", 0.9948, 0.011, 0.8661], ["Zn", 0.3426, 0.0115, 0.9512], ["Zn", 0.6388, 0.8008, 0.8854], ["N", 0.9921, 0.506, 0.5781], ["O", 0.0, 0.3255, 0.6439], ["Zn", 0.3882, 0.5516, 0.7428], ["O", 0.2577, 0.239, 0.6235], ["N", 0.2912, 0.0433, 0.8157], ["Zn", 0.0015, 0.8358, 0.9546], ["N", 0.557, 0.5662, 0.8062], ["Zn", 0.3652, 0.1848, 0.9006], ["Zn", 0.1654, 0.9901, 0.5902], ["Zn", 0.7133, 0.5284, 0.8058], ["Zn", 0.2237, 0.9642, 0.8501], ["O", 0.5846, 0.6592, 0.911], ["O", 0.7007, 0.9991, 0.6604], ["N", 0.6562, 0.8364, 0.9614], ["O", 0.1453, 0.6696, 0.65], ["O", 0.6756, 0.4407, 0.9215], ["N", 0.1752, 0.843, 0.9611], ["Zn", 0.6513, 0.1574, 0.9463], ["Zn", 0.4077, 0.4224, 0.7886], ["N", 0.44, 0.0102, 0.6694], ["Zn", 0.1534, 0.4881, 0.5833], ["Y", 0.078, 0.6613, 0.8285], ["O", 0.8229, 0.6632, 0.9631], ["Zn", 0.5086, 0.3406, 0.9479], ["O", 0.2128, 0.3096, 0.8009], ["Zn", 0.8173, 0.1693, 0.6337], ["O", 0.6127, 0.7272, 0.6212], ["Zn", 0.6507, 0.291, 0.8984], ["Zn", 0.5778, 0.8606, 0.6361], ["Zn", 0.9002, 0.8246, 0.82], ["O", 0.4218, 0.8694, 0.6226], ["Zn", 0.3319, 0.3222, 0.8634], ["Zn", 0.0, 0.1649, 0.5862], ["O", 0.5969, 0.5551, 0.6806], ["Zn", 0.8259, 0.3331, 0.5896], ["O", 0.0264, 0.4681, 0.8059], ["Zn", 0.8259, 0.3236, 0.8141], ["N", 0.0287, 0.1351, 0.6749], ["Zn", 0.0068, 0.6815, 0.5883], ["O", 0.2112, 0.5082, 0.7588], ["O", 0.3268, 0.5107, 0.6575], ["O", 0.8376, 0.6822, 0.5734], ["Zn", 0.2939, 0.6728, 0.778], ["O", 0.837, 0.1728, 0.5714], ["Zn", 0.8266, 0.0023, 0.9512], ["Zn", 0.6684, 0.0206, 0.5872], ["Zn", 0.9874, 0.326, 0.9501], ["O", 0.1836, 0.8374, 0.5728], ["Zn", 0.8818, 0.076, 0.7874], ["Zn", 0.508, 0.6623, 0.5878], ["Zn", 0.9877, 0.4627, 0.8913], ["O", 0.1317, 0.8097, 0.7584], ["O", 0.2727, 0.7688, 0.8046], ["O", 0.4926, 0.7349, 0.7663], ["Zn", 0.54, 0.374, 0.6985], ["O", 0.1412, 0.1884, 0.8523], ["O", 0.3262, 0.658, 0.9631], ["O", 0.1743, 0.5024, 0.9109], ["O", 0.5005, 0.9975, 0.9652], ["Zn", 0.0115, 0.7646, 0.8826], ["Y", 0.325, 0.4848, 0.9382], ["Zn", 0.5956, 0.0237, 0.69], ["N", 0.9546, 0.2127, 0.7619], ["Zn", 0.5184, 0.171, 0.5873], ["Zn", 0.3472, 0.0702, 0.6914], ["O", 0.6485, 0.3406, 0.7199], ["O", 0.4972, 0.9989, 0.5709], ["O", 0.3378, 0.1528, 0.5758], ["O", 0.8124, 0.2924, 0.8854], ["Zn", 0.6525, 0.619, 0.6452], ["N", 0.7951, 0.909, 0.8063], ["Zn", 0.6635, 0.6778, 0.9479], ["N", 0.1664, 0.3282, 0.5754], ["O", 0.347, 0.3509, 0.753], ["O", 0.245, 0.0043, 0.8877], ["Zn", 0.8239, 0.1392, 0.9014]]}, "definitions": "The barrier for holes is the channel's valence edge less the insulator's, and that for electrons is the insulator's conduction edge less the channel's. By our own rule, the glass's valence edge passes over one filled level for every 20 anions, which in oxides usually puts it 0.2 to 0.7 eV under the highest, and with nitrogen can put it further. Its conduction edge passes over up to as many empty levels that are spread over fewer than ten atoms.", "run_times": ["r²SCAN and HSE06 on the channel's crystal (4 atoms): 11 s on 16 vCPUs (Intel Xeon).", "melt, quench and vibrations of the glass with PET-MAD, 6 runs (134 atoms): 2,686 to 6,058 s each on 4 vCPUs (AMD EPYC).", "r²SCAN relaxation of the glass in the DFT code, 6 runs (134 atoms): 223 to 582 s each on 16 vCPUs (Intel Xeon).", "levels of the glass in the DFT code, once with HSE06 and twice with dielectric-dependent PBE0, 6 runs (134 atoms): 601 to 1,921 s each on 16 vCPUs (AMD EPYC, Intel Xeon).", "melt and quench of the insulator on the channel with PET-MAD, 10 runs (327 atoms): 1,466 to 2,146 s each on 16 vCPUs (AMD EPYC).", "r²SCAN relaxation of the stack in the DFT code, 10 runs (417 atoms): 477 to 1,390 s each on 16 vCPUs (AMD EPYC, Intel Xeon)."]}